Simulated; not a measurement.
{"formula": "Mg(HSeO3)2·4H2O", "space_group": "C2/c", "property": "electronic permittivity and Born charges", "method": {"name": "HSE06 perturbation theory, with the ions held, on the structure from r²SCAN+rVV10", "program": "dft", "known_error": "In our tests of HSE06 on 19 crystals without moments, the electronic permittivity was typically 2% from the measured one, and at worst 35% too low, but no tested crystal was molecular or hydrogen-bonded."}, "notes": ["The indices and the reflectance, at normal incidence, hold well below the gap and above the vibrations, and the polarisability is by Clausius and Mossotti's relation. A single permittivity is a mean over directions, and the single index and the reflectance follow from the mean electronic permittivity. The principal indices are listed lowest first, and the birefringence is their spread.", "Tensors have x along a and y in the plane of a and b, and a Born tensor is that of the atom at its site's listed position, with a row for each direction of the field. An element's sites are numbered in the structure's order.", "The structure's stability wasn't tested in HSE06.", "The remaining notes are on the crystal's structure and ground state.", "The gap in r²SCAN+rVV10 is typically 20 to 30% too narrow, by our tests."], "values": {"electronic_permittivity": 2.38, "refractive_index": 1.54, "principal_refractive_indices": [1.516, 1.537, 1.572], "birefringence": 0.055, "reflectance_below_the_gap": 0.045, "electronic_polarisability_Å3_per_formula_unit": 17.7, "electronic_permittivity_tensor": [[2.36, 0, -0.01], [0, 2.3, 0], [-0.01, 0, 2.47]], "born_charges_e": [{"site": "Mg", "mean": 2.23, "tensor": [[2.32, 0, -0.37], [0, 1.83, 0], [-0.06, 0, 2.55]]}, {"site": "H1", "mean": 0.63, "tensor": [[0.47, 0.19, 0.23], [0.2, 0.61, 0.35], [0.23, 0.32, 0.81]]}, {"site": "H2", "mean": 0.65, "tensor": [[0.47, 0.23, 0.26], [0.23, 0.67, 0.46], [0.25, 0.37, 0.83]]}, {"site": "H3", "mean": 0.58, "tensor": [[0.3, 0.06, -0.16], [0.09, 0.43, -0.17], [-0.36, -0.23, 1.0]]}, {"site": "H4", "mean": 0.78, "tensor": [[0.5, 0.48, 0.07], [0.57, 1.49, 0.3], [0.21, 0.59, 0.36]]}, {"site": "H5", "mean": 0.63, "tensor": [[1.32, 0.21, 0.05], [0.21, 0.34, 0.02], [-0.16, -0.02, 0.23]]}, {"site": "Se", "mean": 2.33, "tensor": [[2.37, 0.5, -0.26], [0.61, 1.82, 0.22], [-0.14, 0.21, 2.78]]}, {"site": "O1", "mean": -1.2, "tensor": [[-1.02, 0, -0.2], [0, -1.21, 0], [-0.25, 0, -1.36]]}, {"site": "O2", "mean": -1.24, "tensor": [[-1.17, 0, -0.12], [0, -1.23, 0], [-0.19, 0, -1.33]]}, {"site": "O3", "mean": -1.51, "tensor": [[-1.53, 0.54, 0.35], [0.12, -1.79, -0.42], [0.12, -0.53, -1.21]]}, {"site": "O4", "mean": -1.43, "tensor": [[-1.57, 0.4, 0.33], [0.17, -0.9, -0.15], [0.58, -0.57, -1.82]]}, {"site": "O5", "mean": -1.23, "tensor": [[-1.22, -0.1, -0.14], [-0.14, -1.14, -0.02], [0.12, 0.06, -1.33]]}, {"site": "O6", "mean": -1.32, "tensor": [[-1.17, -0.31, -0.38], [-0.74, -1.23, -0.44], [-0.6, -0.2, -1.57]]}]}, "structure": {"cell": {"a": 14.54, "b": 7.403, "c": 10.939, "beta": 126.89}, "sites": [["Mg", "4e", 0, 0.0313, 0.25], ["H", "8f", 0.0596, 0.3809, 0.3328], ["H", "8f", 0.0618, 0.3195, 0.8316], ["H", "8f", 0.176, 0.4317, 0.064], ["H", "8f", 0.1792, 0.2291, 0.2272], ["H", "8f", 0.2323, 0.4878, 0.9834], ["Se", "8f", 0.1377, 0.135, 0.6131], ["O", "4e", 0, 0.3031, 0.25], ["O", "4e", 0, 0.7581, 0.25], ["O", "8f", 0.1129, 0.037, 0.1898], ["O", "8f", 0.1398, 0.0339, 0.4782], ["O", "8f", 0.1579, 0.4687, 0.9658], ["O", "8f", 0.2108, 0.3545, 0.2399]], "relaxed_in": "r²SCAN+rVV10", "starting_structure": "a calculated one from the Materials Project"}, "ground_state": {"method": "r²SCAN+rVV10", "program": "dft", "energy_above_hull_meV_per_atom": 0, "magnetic_order": "none"}, "run_times": {"this_property": ["HSE06 single point (46 atoms, 9 k-points): 29 s on 16 vCPUs (Intel Xeon).", "HSE06 DFPT permittivity and Born charges with their ground state (46 atoms, 9 k-points, further k-points of its own for the field's response): 2.5 min on 16 vCPUs (Intel Xeon).", "Together these used 48 vCPU-minutes."]}}